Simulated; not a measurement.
{"title": "A matched pair for the selective deposition of HfO₂: HfCp(NMe₂)₃, with benzaldehyde as the inhibitor, on W(110) and on SiO₂", "precursor": "HfCp(NMe₂)₃ [(cyclopentadienyl)tris(dimethylamido)hafnium]", "inhibitor": "benzaldehyde", "co-reactant": "H₂O [water]", "series": ["Selective deposition: HfCp(NMe₂)₃ [(cyclopentadienyl)tris(dimethylamido)hafnium], after each inhibitor, on two surfaces. The first is bare W(110), and the second is amorphous SiO₂ with 4.1 OH per nm²"], "method": "Plane-wave PAW DFT, on periodic slabs. Learned potentials quenched any glass and proposed the poses and paths, and r²SCAN+rVV10 refined the lowest, so it gives the structures, bond lengths and charges. The other functionals' energies are single points on those structures, with hybrids only where the slab has a gap. A lower pose or path may exist, and only a few sorts of first reaction were searched. On a layer those were up to three sorts at what is left of the surface, and one attack on the inhibitor.", "known_errors": "Such calculations failed our test of whether they predict a measured selectivity. A kinetic rule, which we fixed beforehand, turned their energies into a call of growth on one surface, on the other, or with no selectivity. It was right for 22 of 50 published cases (44%), where always saying “no selectivity” is right for 25. Of the 25 selective cases it got 6 and had 3 backwards, and it called 9 of the other 25 selective. Where all the functionals agreed it was right for 19 of 38. On 24 further cases it got 11, as does that same guess. This tests the slabs, the energies and that rule together, and says nothing of any one energy's accuracy. The simpler comparisons of rates that are given here weren't tested themselves, and neither they nor the methods' agreement should be read as a forecast of whether or where a film grows. Each surface is one small, ideal patch, which is taken to stay as it is. A rate is that of the most reactive site that was found, however scarce, so a face with few such sites can seem as reactive as one with many. Steps, grain boundaries, dirt, later reactions, the precursor's decomposition in the gas and the growth of nuclei are left out, so a ratio of first steps' rates isn't a film's selectivity. This method's transition states missed our check against measurements: r²SCAN+rVV10 put 18 of 19, mostly of small molecules on silicon and metals, lower against the gas than experiments do, and was off by 0.38 eV on average (76% of their mean size, or 3.7 decades in a rate at 250 °C), and rev-vdW-DF2 by 0.30 eV (59%). A second check judged r²SCAN+rVV10's mean errors by pass marks that we fixed beforehand. Its measurements are mostly of small molecules, and its desorptions mostly of weakly bound ones, near 200 K. The 55 free-energy barriers to desorption from metals were 22% off, mostly too high, which passes, but is no better than guessing one value for all (rev-vdW-DF2 was 30% off, mostly too low, and misses). Without Au and Ag r²SCAN+rVV10's error is 32%, which would miss. The 31 on bare oxides and graphite were 18% off, which passes (rev-vdW-DF2 was 29% off, and misses). The 20 prefactors of desorption were 1.5 decades off, mostly too high, which only just passes, but is no better than guessing one value for all. The 16 free-energy barriers to a first reaction on metals were 26% off, mostly too low, which misses (rev-vdW-DF2 was 26% off, mostly too low, and misses). The 14 free-energy barriers to a layer's decomposition on metals were 51% off, mostly too high, which misses, and is no better than guessing one value for all (rev-vdW-DF2 was 50% off, and misses). The worst was four times too high, in a perfect layer that left its fragments no free site, and 3 more layers gave no value. The 10 chances that a precursor reacts at a collision were 4.2 decades off, too high in 8, which misses, and is no better than guessing one value for all (rev-vdW-DF2 was 4.0 decades off, too high in 8, and misses). About half of those references are our estimates from the dose that saturates a face, whereas the calculation is for its best site. The 12 chances that H₂ or CH₄ reacts at a collision with a metal were 1.6 decades off, too high in 12, which passes (rev-vdW-DF2 was 1.0 decades off, too high in 10, and passes). The 43 full layers' densities were 27% off, which misses. On metals the outcome was right for 42 of 43 molecules that react on heating, and 18 of 27 that leave whole, which misses. Another 5 of its slowest cases hadn't ended. No rate was checked for a precursor of Mo, Ru or Hf, on a native oxide, or for any precursor on a layer. The SiO₂ slab isn't in its lowest form. The values here count from the slab as it was prepared, unless they say otherwise.", "definitions": "Energies are electronic ones, in eV, with no zero-point term. A binding energy, a top and a reaction energy count from the surface and the molecule apart, and are negative where they lie lower. A reaction's top is its highest saddle, or what stands in for one, and its products may lie higher still. Its barrier is that top above the whole molecule's bound state, as it's given. No barrier was searched between that state and the gas or a path's start, so the desorption barrier is taken as the binding's size. A reaction's values are those of the site where its path was followed, and its product may lie lower at another. A table of the fastest reaction's rates takes each method's own fastest at each temperature. But on a layer each reaction's way in from the gas was followed too, and gives the top where it's the harder step. A layer's loss counts from the intact layer, with any co-reactant apart. It's that of one of the better-held molecules, so a weaker one may go sooner, and the last ones later. A method that has no value for it is given r²SCAN+rVV10's in the fates. Those and the uptakes are a freshly dosed layer's, before any co-reactant. A star marks what is bound to the surface, and ·H a molecule or ligand that has taken up a hydrogen.", "rates": {"about": "Rates are by transition-state theory, from each named method's energies on r²SCAN+rVV10's structures, with a value for each temperature. The spread is the range of the methods' logarithms. rev-vdW-DF2 and optB88-vdW are close kin, so their agreement shows little. Gases are ideal, with their translation, rigid rotation, symmetry number and spin. Calculated vibrations are r²SCAN+rVV10's harmonic ones, of the whole molecule and of the surface's light atoms that it engages. A small imaginary one counts as real, and any under 50 cm⁻¹ is raised to that. Estimated vibrations come from a rule of ours, which turns a gas's rigid motions into soft vibrations and is fitted to calculated ones, so their prefactors are only typical ones. On 919 calculated states, most of them outside that fit, it misses the free energy's thermal part by 12% on average (about 13-fold in a rate at 280 °C), and by far more with bulky ligands, so it's shifted to match a like calculated state where there is one. For a bulky precursor that is bonded or reacting on an insulator's layer, that shift instead comes from fits of ours to how tightly its structure is held, made on about 4,000 calculated states. With each face left out in turn, they miss those states' thermal part by 5% on average (about threefold in a rate at 250 °C). They're less sure in the most crowded states, and at a top that is no saddle. On a conductor's layer the same fits are used, and are less sure, since they were made on insulators. They're corrected there by half of their mean miss on the clean face, for that precursor or else for others. Every site is taken to cover 0.2 nm², to match the calculated one, to ignore its neighbours and to trap each molecule that strikes it while it's empty. Desorption follows from that by detailed balance. “At once” marks a constant over kT/h, about 10¹³ s⁻¹, where this theory fails and no spread is given. A reaction's rate is how fast an unreacted site is converted for good, if that were its only reaction. A product can fall back until its by-product leaves, or until a further step uses it up, which is assumed to take a second. Only the time that a site spends unreacted is counted, so a rate can exceed that step's. A layer's group that leaves as a molecule counts as lost only once it's in the gas. An H atom that splits off an arriving molecule on a metal is assumed not to return. The rate includes the wait for a molecule, so it can't exceed the collisions, and methods that all reach that limit may still differ on the barrier. Tunnelling, other conformers and a weakly bound molecule's free gliding are left out, so the spread isn't the whole error. These are single steps on an ideal face, and not rates of growth.", "celsius": [150, 250, 350], "pressures_Pa": {"precursor": 10, "inhibitor": 100, "co-reactant": 100}}, "surfaces": {"W(110)": {"is": "bare W(110)", "work_function_eV": {"r²SCAN+rVV10": 4.99}}, "SiO₂": {"is": "amorphous SiO₂ with 4.1 OH per nm²", "note": "This is one patch of 1.5 nm² of one glass, whose sites differ from each other and from other patches'. It has strained small rings, and hollows about 5 Å deep.", "slab's_band_edges_from_the_vacuum_eV": {"r²SCAN+rVV10": {"highest_filled": -8.15, "lowest_empty": -1.93}, "HSE06-D3(BJ)": {"highest_filled": -9.09, "lowest_empty": -1.75}}}}, "precursor_on_the_clean_surfaces": {"W(110)": {"cell": "1.13 nm², 64 atoms before the gas, 3×3 k-points and 510 eV", "doubts": ["Some of these results are doubtful; see the notes after them."], "whole_molecule": {"held_by": "3 bonds between its Hf and the face's W, 7 bonds between its C and the face's W and 2 bonds between its N and the face's W", "shortest_distances_Å": {"its Hf to the face's W": 2.91, "its C to the face's W": 2.22, "its N to the face's W": 2.3}, "its_most_stretched_bond": "Hf–C, by 90%", "bader_charge_of_the_bound_molecule_e": -1.34, "binding_energy_eV": {"r²SCAN+rVV10": -4.46, "rev-vdW-DF2": -3.85, "optB88-vdW": -3.6, "spread": "0.86 eV (19%)"}, "vibrations": "calculated", "desorption": {"log10_prefactor_per_second_at_250_C": 22.3, "log10_rate_constant_per_second": {"r²SCAN+rVV10": [-31.5, -21.2, -14.2], "rev-vdW-DF2": [-24.2, -15.3, -9.3], "optB88-vdW": [-21.2, -12.9, -7.2], "spread": [10.3, 8.3, 7.0]}}}, "fastest_reaction_by_r²SCAN+rVV10_at_250_C": {"equation": "HfCp(NMe₂)₃ → C₁₁H₂₂HfN₃* + H*, by C–H scission", "doubts": ["Its top is the highest structure on the lowest way through all that DFT's search calculated, and may be no true saddle.", "Some of these results are doubtful; see the notes after them."], "sort": "scission of one of its C–H bonds", "lengths_at_its_top_Å": {"C–H, parting": 1.48}, "bader_charge_of_the_gas's_atoms_at_its_end_e": -2.16, "barrier_eV": {"r²SCAN+rVV10": 0.51, "rev-vdW-DF2": 0.52, "optB88-vdW": 0.62, "spread": "0.11 eV (22%)"}, "vibrations": "calculated", "log10_prefactor_per_second_at_250_C": 12.9, "notes_on_the_results": {"doubts": ["An approximate top stands in for its transition state, so its rate is rough.", "On its path the molecule comes near its periodic image, so the values include that contact."]}}, "log10_rate_of_the_fastest_reaction_per_site_per_second": {"r²SCAN+rVV10": [4.1, 4.1, 4.0], "rev-vdW-DF2": [4.1, 4.1, 4.0], "optB88-vdW": [4.1, 4.1, 4.0], "spread": [0.0, 0.0, 0.0]}, "other_reactions": [{"equation": "HfCp(NMe₂)₃ → Hf(C₅H₅)(NMe₂)₂* + NMe₂*", "doubts": ["Some of these results are doubtful; see the notes after them."], "notes_on_the_results": {"doubts": ["On its path the molecule comes near its periodic image, so the values include that contact.", "Its reaction energy is that of a lower form of the product, to which no way was calculated."]}}, {"equation": "HfCp(NMe₂)₃ → Hf(NMe₂)₃* + C₅H₅*", "no_result": "DFT followed it, but its top, its product or its rate was unsound, so its values are left out. As calculated it wasn't clearly faster than those that are given, though it might be."}], "notes_on_the_results": {"doubts": ["The bound molecule comes within 2.2 Å of its periodic image, so its energy includes that contact.", "The bound molecule has a bond far longer than in the gas (Hf–C, by 90%), so it's only loosely called whole. Its binding, and the barriers that count from it, are those of a molecule that has already opened or partly come apart."]}}, "SiO₂": {"cell": "1.45 nm², 101 atoms before the gas, 1×1 k-points and 540 eV", "doubts": ["Some of these results are doubtful; see the notes after them."], "whole_molecule": {"held_by": "1 hydrogen bond between its N and the face's H", "shortest_distances_Å": {"its N to the face's H": 1.6}, "its_most_stretched_bond": "Hf–N, by 5%", "bader_charge_of_the_bound_molecule_e": 0.15, "binding_energy_eV": {"r²SCAN+rVV10": -1.3, "rev-vdW-DF2": -1.15, "optB88-vdW": -1.51, "HSE06-D3(BJ)": -1.37, "ωB97M-V": -1.32, "spread": "0.36 eV (28%)"}, "vibrations": "calculated", "desorption": {"log10_prefactor_per_second_at_250_C": 20.6, "log10_rate_constant_per_second": {"r²SCAN+rVV10": [6.2, 9.0, 10.9], "rev-vdW-DF2": [8.0, 10.4, 12.0], "optB88-vdW": [3.7, 6.9, 9.1], "HSE06-D3(BJ)": [5.4, 8.3, 10.3], "ωB97M-V": [6.0, 8.8, 10.7], "spread": [4.3, 3.5, 2.9]}}}, "fastest_reaction_by_r²SCAN+rVV10_at_250_C": {"equation": "O–H* + HfCp(NMe₂)₃ → O–Hf(C₅H₅)(NMe₂)₂* + HNMe₂", "sort": "exchange of its NMe₂ with the face's O–H", "lengths_at_its_top_Å": {"O–H, parting": 1.85, "H–N, forming": 1.02, "Hf–O, forming": 2.92}, "barrier_eV": "Its top lies below the bound state that is given.", "reaction_energy_with_the_by_product_in_the_gas_eV": {"r²SCAN+rVV10": -1.74, "rev-vdW-DF2": -1.66, "optB88-vdW": -1.95, "HSE06-D3(BJ)": -1.9, "ωB97M-V": -1.85, "spread": "0.29 eV (17%)"}, "desorption_barrier_of_the_by_product_eV": {"r²SCAN+rVV10": 0.58, "rev-vdW-DF2": 0.46, "optB88-vdW": 0.57, "HSE06-D3(BJ)": 0.44, "ωB97M-V": 0.62, "spread": "0.18 eV (31%)"}, "vibrations": "calculated"}, "log10_rate_of_the_fastest_reaction_per_site_per_second": {"r²SCAN+rVV10": [4.1, 4.1, 4.0], "rev-vdW-DF2": [4.1, 4.1, 4.0], "optB88-vdW": [4.1, 4.1, 4.0], "HSE06-D3(BJ)": [4.1, 4.1, 4.0], "ωB97M-V": [4.1, 4.1, 4.0], "spread": [0.0, 0.0, 0.0]}, "other_reactions": [{"equation": "O–H* + HfCp(NMe₂)₃ → O–Hf(NMe₂)₃* + CpH", "doubts": ["Some of these results are doubtful; see the notes after them."], "r²SCAN+rVV10": {"reaction_energy_with_the_by_product_in_the_gas_eV": -0.67}, "notes_on_the_results": {"doubts": ["Another proposed path, which might be lower, came to nothing in DFT."]}}], "notes_on_the_results": {"doubts": ["One of its paths starts from a minimum at about -1.8 eV in r²SCAN+rVV10, which lies below the bound molecule but wasn't counted as whole. A molecule that settles there is held more firmly, and may face higher barriers, than is given."]}}}, "inhibitor_on_the_clean_surfaces": {"W(110)": {"cell": "1.13 nm², 64 atoms before the gas, 3×3 k-points and 540 eV", "whole_molecule": {"held_by": "1 bond between its O and the face's W and 12 bonds between its C and the face's W", "shortest_distances_Å": {"its O to the face's W": 1.97, "its C to the face's W": 2.17}, "its_most_stretched_bond": "O–C, by 14%", "bader_charge_of_the_bound_molecule_e": -1.85, "binding_energy_eV": {"r²SCAN+rVV10": -4.88, "rev-vdW-DF2": -4.23, "optB88-vdW": -3.87, "spread": "1.01 eV (21%)"}, "vibrations": "calculated", "desorption": {"log10_prefactor_per_second_at_250_C": 20.0, "log10_rate_constant_per_second": {"r²SCAN+rVV10": [-38.7, -27.5, -19.9], "rev-vdW-DF2": [-31.0, -21.2, -14.6], "optB88-vdW": [-26.7, -17.8, -11.7], "spread": [12.0, 9.7, 8.2]}}}, "fastest_reaction_by_r²SCAN+rVV10_at_250_C": {"equation": "benzaldehyde → C₇H₅O* + H*, by C–H scission", "doubts": ["Some of these results are doubtful; see the notes after them."], "sort": "scission of one of its C–H bonds", "lengths_at_its_top_Å": {"C–H, parting": 1.7}, "bader_charge_of_the_gas's_atoms_at_its_end_e": -2.62, "barrier_eV": {"r²SCAN+rVV10": 0.68, "rev-vdW-DF2": 0.62, "optB88-vdW": 0.66, "spread": "0.06 eV (9%)"}, "top_eV": {"r²SCAN+rVV10": -4.19, "rev-vdW-DF2": -3.61, "optB88-vdW": -3.21, "spread": "0.98 eV (23%)"}, "reaction_energy_eV": {"r²SCAN+rVV10": -5.31, "rev-vdW-DF2": -4.61, "optB88-vdW": -4.22, "spread": "1.09 eV (21%)"}, "vibrations": "calculated", "log10_prefactor_per_second_at_250_C": 13.2, "notes_on_the_results": {"doubts": ["By r²SCAN+rVV10 at 250 °C its H could return within a second, so its rate holds only if that H is carried off.", "A path with a saddle 0.32 eV lower was passed over, for its poorer product or its other stages.", "Its reaction energy is that of a lower form of the product, to which no way was calculated."]}}, "log10_rate_of_the_fastest_reaction_per_site_per_second": {"r²SCAN+rVV10": [5.4, 5.3, 5.3], "rev-vdW-DF2": [5.4, 5.3, 5.3], "optB88-vdW": [5.4, 5.3, 5.3], "spread": [0.0, 0.0, 0.0]}}, "SiO₂": {"cell": "1.45 nm², 101 atoms before the gas, 1×1 k-points and 540 eV", "whole_molecule": {"held_by": "2 hydrogen bonds between its O and the face's H", "shortest_distances_Å": {"its O to the face's H": 1.7}, "bader_charge_of_the_bound_molecule_e": 0.08, "binding_energy_eV": {"r²SCAN+rVV10": -1.34, "rev-vdW-DF2": -1.26, "optB88-vdW": -1.52, "HSE06-D3(BJ)": -1.42, "ωB97M-V": -1.31, "spread": "0.26 eV (19%)"}, "vibrations": "calculated", "desorption": {"log10_prefactor_per_second_at_250_C": 18.5, "log10_rate_constant_per_second": {"r²SCAN+rVV10": [3.9, 6.7, 8.6], "rev-vdW-DF2": [4.7, 7.4, 9.2], "optB88-vdW": [1.6, 4.9, 7.1], "HSE06-D3(BJ)": [2.9, 5.9, 7.9], "ωB97M-V": [4.1, 6.9, 8.8], "spread": [3.1, 2.5, 2.1]}}}, "fastest_reaction_by_r²SCAN+rVV10_at_250_C": {"equation": "O–H* + benzaldehyde → O–(benzaldehyde·H)*", "doubts": ["Some of these results are doubtful; see the notes after them."], "sort": "addition of the face's O–H across its C=O bond", "lengths_at_its_top_Å": {"O–H, parting": 2.07, "H–O, forming": 0.98, "C–O, forming": 2.31}, "bader_charge_of_the_gas's_atoms_at_its_end_e": 0.05, "barrier_eV": {"r²SCAN+rVV10": 1.45, "rev-vdW-DF2": 1.34, "optB88-vdW": 1.35, "HSE06-D3(BJ)": 1.52, "ωB97M-V": 1.54, "spread": "0.20 eV (14%)"}, "top_eV": {"r²SCAN+rVV10": 0.11, "rev-vdW-DF2": 0.07, "optB88-vdW": -0.18, "HSE06-D3(BJ)": 0.1, "ωB97M-V": 0.23, "spread": "0.41 eV (373%)"}, "reaction_energy_eV": {"r²SCAN+rVV10": -0.96, "rev-vdW-DF2": -0.83, "optB88-vdW": -1.01, "HSE06-D3(BJ)": -1.09, "ωB97M-V": -1.03, "spread": "0.26 eV (27%)"}, "vibrations": "calculated", "log10_prefactor_per_second_at_250_C": 12.9, "notes_on_the_results": {"doubts": ["By r²SCAN+rVV10 at 250 °C its product mostly falls back, so its rate rests on the assumed further step, and would be higher if that is quicker.", "Its reaction energy is that of a lower form of the product, to which no way was calculated."]}}, "log10_rate_of_the_fastest_reaction_per_site_per_second": {"r²SCAN+rVV10": [-6.2, -6.5, -7.2], "rev-vdW-DF2": [-6.9, -7.7, -7.7], "optB88-vdW": [-7.7, -6.6, -6.4], "HSE06-D3(BJ)": [-5.9, -5.3, -6.6], "ωB97M-V": [-5.9, -5.8, -7.1], "spread": [1.8, 2.4, 1.3]}, "other_reactions": [{"equation": "benzaldehyde → C₇H₆O*, with new covalent bonds", "r²SCAN+rVV10": {"reaction_energy_eV": -1.39}}]}}, "inhibitor_layers": {"W(110)": {"form": "a layer of C₇H₅O from benzaldehyde, held by O–W and C–W bonds (benzaldehyde → C₇H₅O* + ½ H₂)", "molecules_in_the_cell": 3, "molecules_per_nm2": 2.0, "height_Å": 2.9, "bonds_to_the_face": {"O–W": {"for_each_molecule": 1.7, "mean_Å": 2.11}, "C–W": {"for_each_molecule": 10.7, "mean_Å": 2.39}}, "share_of_the_face_hidden_from_above": 0.83, "widest_opening_from_above_Å": 1.9, "widest_opening_with_one_missing_Å": 6.6, "energy_of_adding_the_first_eV": {"r²SCAN+rVV10": -4.11, "rev-vdW-DF2": -3.63, "optB88-vdW": -3.33, "spread": "0.78 eV (19%)"}, "loss_by_H₂O": {"equation": "C₇H₅O* + H₂O → benzaldehyde + OH*", "doubts": ["Some of these results are doubtful; see the notes after them."], "top_eV": {"r²SCAN+rVV10": -0.05, "rev-vdW-DF2": 0.04, "optB88-vdW": 0.06, "spread": "0.11 eV"}, "note": "In r²SCAN+rVV10 its top is crossed far faster than this, and the rate is set by the escape of what leaves.", "reaction_energy_with_the_by_product_adsorbed_eV": {"r²SCAN+rVV10": -1.51, "rev-vdW-DF2": -1.25, "optB88-vdW": -1.24, "spread": "0.27 eV (18%)"}, "reaction_energy_with_the_by_product_in_the_gas_eV": {"r²SCAN+rVV10": 3.34, "rev-vdW-DF2": 3.07, "optB88-vdW": 2.79, "spread": "0.55 eV (16%)"}, "the_same_with_the_product_settled_to_a_lower_form_which_the_rates_do_not_use_eV": {"r²SCAN+rVV10": 3.01, "rev-vdW-DF2": 2.75, "optB88-vdW": 2.49, "spread": "0.52 eV (17%)"}, "vibrations": "calculated", "notes_on_the_results": {"doubts": ["This is of H₂O's binding. The face has rearranged under the bound molecule, in that 1 of its W–C bonds parted. The binding includes that, and no barrier to it was searched for.", "The layer is crowded, in that its weakest molecule gains 0.3 eV less than a lone one in r²SCAN+rVV10. Any one molecule's loss can relieve that, so a fast loss may only thin the layer."]}}}, "SiO₂": {"form": "a layer of C₇H₇O from benzaldehyde, held by C–O bonds, in place of some of the face's H (benzaldehyde + H* → C₇H₇O*)", "molecules_in_the_cell": 5, "molecules_per_nm2": 3.4, "height_Å": 5.0, "bonds_to_the_face": {"C–O": {"for_each_molecule": 1.0, "mean_Å": 1.44}}, "hydrogen_bonds": {"its O–H to the face's O": {"for_each_molecule": 0.4, "mean_Å": 1.98}}, "share_of_the_face_hidden_from_above": 0.85, "widest_opening_from_above_Å": 2.9, "widest_opening_with_one_missing_Å": 3.8, "face's_protons_left_in_the_cell": {"O–H": 1}, "energy_of_adding_the_first_eV": {"r²SCAN+rVV10": -0.96, "rev-vdW-DF2": -0.82, "optB88-vdW": -1.01, "HSE06-D3(BJ)": -1.09, "ωB97M-V": -1.03, "spread": "0.27 eV (28%)"}, "notes_on_the_results": {"doubts": ["By r²SCAN+rVV10 this form wouldn't be taken up in 100 s at 100 Pa and then stay for a second, between 100 and 300 °C, so the layer may not form."]}}}, "precursor_on_a_full_layer": {"W(110)": {"cell": "1.48 nm², with 123 atoms in the slab and its layer, 2×2 k-points and a cutoff of 540 eV", "not_searched": ["The clean face's reaction HfCp(NMe₂)₃ → Hf(NMe₂)₃* + C₅H₅* wasn't searched here."], "whole_molecule": {"held_by": "no bond or hydrogen bond, going by distances", "shortest_distances_Å": {"its H to an inhibitor's O": 2.35}, "height_of_its_Hf_above_the_undisturbed_layer's_highest_heavy_atom_Å": 3.6, "bader_charge_of_the_bound_molecule_e": 0.0, "binding_energy_eV": {"r²SCAN+rVV10": -1.0, "rev-vdW-DF2": -0.8, "optB88-vdW": -1.02, "spread": "0.22 eV (22%)"}, "vibrations": "estimated", "desorption": {"log10_prefactor_per_second_at_250_C": 19.1, "log10_rate_constant_per_second": {"r²SCAN+rVV10": [8.6, 10.6, 12.0], "rev-vdW-DF2": [10.9, 12.5, "at once"], "optB88-vdW": [8.3, 10.4, 11.8], "spread": [2.6, 2.1, null]}}}, "fastest_reaction_by_r²SCAN+rVV10_at_250_C": {"equation": "HfCp(NMe₂)₃ → C₁₁H₂₂HfN₃* + H*, by C–H scission", "doubts": ["Some of these results are doubtful; see the notes after them."], "sort": "scission of one of its C–H bonds", "lengths_at_its_top_Å": {"C–H, parting": 1.78}, "barrier_eV": {"r²SCAN+rVV10": 0.92, "rev-vdW-DF2": 0.99, "optB88-vdW": 1.09, "spread": "0.17 eV (18%)"}, "top_eV": {"r²SCAN+rVV10": -0.07, "rev-vdW-DF2": 0.19, "optB88-vdW": 0.08, "spread": "0.26 eV"}, "reaction_energy_eV": {"r²SCAN+rVV10": -0.68, "rev-vdW-DF2": -0.47, "optB88-vdW": -0.61, "spread": "0.21 eV (31%)"}, "vibrations": "estimated", "log10_prefactor_per_second_at_250_C": 11.7, "notes_on_the_results": {"doubts": ["By r²SCAN+rVV10 at 250 °C its H could return within a second, so its rate holds only if that H is carried off.", "Its saddle wasn't followed down to the reactants and the products.", "Its product has a HfC₁₁H₂₂N₃ with no bond to the face or the layer. Whether that would stay wasn't calculated."]}}, "log10_rate_of_the_fastest_reaction_per_site_per_second": {"r²SCAN+rVV10": [-1.3, -1.8, -2.1], "rev-vdW-DF2": [-4.5, -4.3, -4.2], "optB88-vdW": [-3.1, -3.2, -3.3], "spread": [3.2, 2.5, 2.1]}, "other_reactions": [{"equation": "[C₇H₅O]* + HfCp(NMe₂)₃ → NMe₂* + [C₇H₅O]Hf(C₅H₅)(NMe₂)₂*, where the inhibitor's group is in square brackets", "r²SCAN+rVV10": {"top_eV": 0.72, "reaction_energy_eV": -1.1}}]}, "SiO₂": "It wasn't calculated, since this layer isn't shown to stay at any of these temperatures, by any of the methods."}, "precursor_on_a_layer_with_one_molecule_missing": {"W(110)": {"cell": "1.48 nm², with 110 atoms in the slab and its layer, 2×2 k-points and a cutoff of 540 eV", "not_searched": ["No further reaction was searched, since in the learned potential the precursor reacts freely with the face itself."], "whole_molecule": {"held_by": "bonding of its C to the face's W", "shortest_distances_Å": {"its C to the face's W": 2.13}, "height_of_its_Hf_above_the_undisturbed_layer's_highest_heavy_atom_Å": 2.2, "bader_charge_of_the_bound_molecule_e": -0.94, "binding_energy_eV": {"r²SCAN+rVV10": -2.37, "rev-vdW-DF2": -2.02, "optB88-vdW": -1.97, "spread": "0.40 eV (17%)"}, "vibrations": "estimated", "desorption": {"log10_prefactor_per_second_at_250_C": 19.7, "log10_rate_constant_per_second": {"r²SCAN+rVV10": [-9.0, -3.5, 0.2], "rev-vdW-DF2": [-4.8, -0.1, 3.0], "optB88-vdW": [-4.2, 0.4, 3.5], "spread": [4.8, 3.9, 3.3]}}}, "fastest_reaction_by_r²SCAN+rVV10_at_250_C": {"equation": "HfCp(NMe₂)₃ → C₁₁H₂₂HfN₃* + H*, by C–H scission", "doubts": ["Some of these results are doubtful; see the notes after them."], "sort": "scission of one of its C–H bonds", "lengths_at_its_top_Å": {"C–H, parting": 1.54}, "barrier_eV": {"r²SCAN+rVV10": 0.58, "rev-vdW-DF2": 0.47, "optB88-vdW": 0.43, "spread": "0.15 eV (26%)"}, "top_eV": {"r²SCAN+rVV10": -1.8, "rev-vdW-DF2": -1.55, "optB88-vdW": -1.53, "spread": "0.27 eV (15%)"}, "reaction_energy_eV": {"r²SCAN+rVV10": -2.95, "rev-vdW-DF2": -2.49, "optB88-vdW": -2.43, "spread": "0.52 eV (18%)"}, "vibrations": "estimated", "log10_prefactor_per_second_at_250_C": 12.6, "notes_on_the_results": {"doubts": ["Its saddle wasn't followed down to the reactants and the products."]}}, "log10_rate_of_the_fastest_reaction_per_site_per_second": {"r²SCAN+rVV10": [4.1, 4.1, 4.0], "rev-vdW-DF2": [4.1, 4.1, 4.0], "optB88-vdW": [4.1, 4.1, 4.0], "spread": [0.0, 0.0, 0.0]}}, "SiO₂": "It wasn't calculated, since this layer isn't shown to stay at any of these temperatures, by any of the methods."}, "comparison": {"about": "These are calculated steps on ideal slabs, and no forecast of whether or where a film grows, even where the methods agree. A rule that we built on such steps called 22 of 50 published cases of selective deposition rightly (44%), where always saying “no selectivity” gets 25. What follows comes from the same states as the rates above. The precursor's uptake is how often an empty site gains it for at least a second. Where the bound molecule stays that long, every collision is assumed to count, less any that a calculated saddle before that state turns back. Otherwise it's the collisions times the chance of its likeliest reaction that leaves its central atom there. It has a range where a product can fall back or carry that atom off, or where the whole molecule, if it ignored its neighbours, would fill most sites but leaves within a second, as the further step that uses that state up takes a second or no time. Where r²SCAN+rVV10 has a by-product leave within that second, its calculated exit is the further step, and gives no range. By our own criterion the inhibitor stays where a lone molecule takes the layer's form within 100 s at 100 Pa, and then can't return to the gas within a second. A form that loses an H to a metal, or an acidic one to a bare metallic nitride's N or a metal's adsorbed O (whose hop to the metal is assumed), stays instead unless it's over 0.2 eV uphill in free energy, with that H adsorbed or gone as H₂ at 0.1 Pa, and always where we lack the H's energy. The layer is then taken to be complete, unless heat removes one of its molecules, or takes one over the top of a scission on a metal (other than a β hydrogen's), within a second, which may only thin it, and the precursor then has no rate. Nor has it where a form that wouldn't last crosses such a top, or loses one of two fragments other than H, sooner than it returns to the gas. Otherwise, where no form stays the surface is taken to be clean, though a few molecules may still break there, and where only another form does, whose layer wasn't calculated, the precursor has no rate. A layer is full by our own cut-off on what a further molecule gains, and a missing molecule's site is as it was before the inhibitor came. Further bonds, cross-links and reactions of a molecule's leftover ligands are left out, and only a few sorts of loss were searched. A form that has given off a by-product is assumed not to return, though on a hydroxylated oxide it might, by taking a neighbouring OH's proton.", "the_inhibitor's_fate": {"W(110)": {"note": "These leave out its decomposition, which has no calculated rate.", "r²SCAN+rVV10": ["stays unless it decomposes", "stays unless it decomposes", "stays unless it decomposes"], "rev-vdW-DF2": ["stays unless it decomposes", "stays unless it decomposes", "stays unless it decomposes"], "optB88-vdW": ["stays unless it decomposes", "stays unless it decomposes", "stays unless it decomposes"]}, "SiO₂": {"r²SCAN+rVV10": ["doesn't stay", "doesn't stay", "doesn't stay"], "rev-vdW-DF2": ["doesn't stay", "doesn't stay", "doesn't stay"], "optB88-vdW": ["doesn't stay", "doesn't stay", "doesn't stay"], "HSE06-D3(BJ)": ["reacts too slowly to stay", "doesn't stay", "doesn't stay"], "ωB97M-V": ["reacts too slowly to stay", "doesn't stay", "doesn't stay"]}}, "log10_of_the_precursor's_uptake_on_W(110)_over_that_on_SiO₂": {"without the inhibitor": {"r²SCAN+rVV10": [0.0, 0.0, 0.0], "rev-vdW-DF2": [0.0, 0.0, 0.0], "optB88-vdW": [0.0, 0.0, 0.0], "spread": [0.0, 0.0, 0.0]}}, "at_250_C": {"the inhibitor": "By r²SCAN+rVV10, on W(110) the inhibitor stays unless it decomposes, and on SiO₂ it doesn't stay. On W(110) one more molecule would still lower the free energy, by about 0.8 eV, so a real layer may be denser, and may block better. On W(110) no rate is given for the layer's loss by heat.", "without the inhibitor": "By r²SCAN+rVV10, on W(110) the precursor binds by 4.5 eV and stays, and is assumed to be taken up at every collision, which is an upper limit, as any barrier on its way in is left out. On W(110) its bound state already has a bond far longer than in the gas, and so is partly reacted. On SiO₂ the precursor is taken up by reacting (O–H* + HfCp(NMe₂)₃ → O–Hf(C₅H₅)(NMe₂)₂* + HNMe₂), at about 10^4 s⁻¹. Its calculated uptake is within tenfold on the two by all 3 methods. It's over 1 s⁻¹ on both by all 3 methods."}}, "run_times": {"about": "Measured hours of all the calculations that this pair draws on, most of which other records share. A card is a GPU.", "programs": ["dft", "dft", "PET-MAD-S 1.6.0", "dft-python", "simple-dftd3 1.7"], "r²SCAN+rVV10": {"core_hours": 1763.19, "card_hours": 0.39}, "rev-vdW-DF2": {"core_hours": 156.16}, "optB88-vdW": {"core_hours": 183.68}, "HSE06-D3(BJ)": {"core_hours": 2.67, "card_hours": 0.15}, "ωB97M-V": {"core_hours": 17.28, "card_hours": 0.31}, "searches, and other runs": {"core_hours": 442.22, "card_hours": 0.24}}}